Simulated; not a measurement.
{"series": "Al(N(CH3)2)(Me-amd)* → Al(N(CH3)2)* + Me-amd* (Me-amd is N,N'-dimethylacetamidinate, C4H9N2), on the clean faces of conductors", "what_changes": "the face", "about": "These values are gathered from the members' own records, and the series may have further members that aren't given here. A pair of members is compared in the methods that have both. The methods disagree on it if two put it in opposite orders, each by more than any stated margin, and it's otherwise too close to tell if one is within that margin. Signs are counted likewise. A percentage is null where the mean size is within the margin. Agreement between methods doesn't show that they're right.", "quantities": [{"quantity": "the reaction's energy, in eV", "methods_and_checks": ["Plane-wave PAW DFT. rev-vdW-DF2 made the structures and vibrations, from starts that learned potentials proposed, and r²SCAN+rVV10, optB88-vdW and RPBE are single points on those structures. optB88-vdW is close kin to rev-vdW-DF2, so their agreement shows little, and RPBE has no dispersion, so it binds large fragments too weakly. A star marks what is adsorbed. Each fragment is alone in its cell on a clean face, where a film that grows is crowded and rough. Energies are electronic, with no zero-point energy unless they say so. Against 9 binding energies of H, O and small molecules on Ru, Rh and Ir, derived from measurements, the mean absolute error was 0.33 eV (29% of the mean size) in rev-vdW-DF2, 0.49 (43%) in r²SCAN+rVV10, 0.33 (29%) in optB88-vdW and 0.29 (25%) in RPBE. In rev-vdW-DF2, all of them were too strong. RPBE's error is mostly that of NH₃ and two alkanes, which it binds too weakly or not at all. In rev-vdW-DF2, 7 differences between them of over 0.2 eV (0.61 on average) were 25% off, and 100% had the right sign. So rev-vdW-DF2 missed our pass mark (0.2 eV and 25%, with differences under 50% off and 85% right in sign). Trends between faces are barely tested. No measured case had a halogen, a precursor or a large ligand, or was on Mo or a compound. In all 26 whole reactions that were checked against tabulated enthalpies (of metal halides, carbonyls and RuO₄), all four methods put the way from the gaseous precursor to the film too far uphill, by a mean 1.6 to 1.9 eV a molecule (47% to 57% of the mean size). Their spread doesn't show this error, and how it's shared among the steps is unknown."], "members": [{"member": "Al₃Sc(111)", "rev-vdW-DF2": 0.48, "r²SCAN+rVV10": 0.43, "optB88-vdW": 0.51, "RPBE": 0.76}, {"member": "CoAl(110)", "rev-vdW-DF2": 0.18, "r²SCAN+rVV10": 0.0, "optB88-vdW": 0.35, "RPBE": 0.26}, {"member": "IrAl(110)", "rev-vdW-DF2": 0.43, "r²SCAN+rVV10": 0.3, "optB88-vdW": 0.66, "RPBE": 0.41}, {"member": "NiAl(100)", "rev-vdW-DF2": -0.22, "r²SCAN+rVV10": -0.08, "optB88-vdW": -0.27, "RPBE": -0.42}, {"member": "NiAl(110)", "rev-vdW-DF2": 0.95, "r²SCAN+rVV10": 0.97, "optB88-vdW": 0.98, "RPBE": 0.8}, {"member": "Ni₂Al₃(10-11)", "rev-vdW-DF2": -0.21, "r²SCAN+rVV10": -0.27, "optB88-vdW": -0.12, "RPBE": -0.36}, {"member": "RhAl(110)", "rev-vdW-DF2": 0.57, "r²SCAN+rVV10": 0.54, "optB88-vdW": 0.68, "RPBE": 0.52}, {"member": "RuAl(100)", "rev-vdW-DF2": -0.18, "r²SCAN+rVV10": 0.04, "optB88-vdW": -0.17, "RPBE": -0.6}, {"member": "RuAl(110)", "rev-vdW-DF2": 0.34, "r²SCAN+rVV10": 0.41, "optB88-vdW": 0.44, "RPBE": 0.22}, {"member": "η₂-CuAl(001)", "rev-vdW-DF2": -0.25, "r²SCAN+rVV10": -0.25, "optB88-vdW": -0.2, "RPBE": -0.32}, {"member": "θ-CuAl₂(001)", "rev-vdW-DF2": -0.11, "r²SCAN+rVV10": 0.06, "optB88-vdW": -0.09, "RPBE": -0.67}, {"member": "θ-CuAl₂(101)", "rev-vdW-DF2": 0.36, "r²SCAN+rVV10": 0.45, "optB88-vdW": 0.46, "RPBE": 0.62}], "agreement": {"margin": 0.05, "all methods but RPBE": {"on_each_member's_sign": {"agree": 9, "disagree": 1, "too_close_to_tell": 2}, "on_each_pair's_order": {"agree": 49, "disagree": 6, "too_close_to_tell": 11}}, "all methods": {"on_each_member's_sign": {"agree": 9, "disagree": 1, "too_close_to_tell": 2}, "on_each_pair's_order": {"agree": 43, "disagree": 15, "too_close_to_tell": 8}}, "r²SCAN+rVV10 against rev-vdW-DF2": {"on_each_member's_sign": {"agree": 9, "disagree": 1, "too_close_to_tell": 2}, "on_each_pair's_order": {"agree": 52, "disagree": 3, "too_close_to_tell": 11}, "mean_difference": 0.0217, "mean_absolute_difference_as_percent_of_the_mean_size": 27.1, "mean_absolute_difference_in_changes_between_members_as_percent_of_their_mean_size": 32.0}, "optB88-vdW against rev-vdW-DF2": {"on_each_member's_sign": {"agree": 12, "disagree": 0}, "on_each_pair's_order": {"agree": 55, "disagree": 0, "too_close_to_tell": 11}, "mean_difference": 0.0742, "mean_absolute_difference_as_percent_of_the_mean_size": 23.1, "mean_absolute_difference_in_changes_between_members_as_percent_of_their_mean_size": 19.3}, "RPBE against rev-vdW-DF2": {"on_each_member's_sign": {"agree": 12, "disagree": 0}, "on_each_pair's_order": {"agree": 49, "disagree": 8, "too_close_to_tell": 9}, "mean_difference": -0.0933, "mean_absolute_difference_as_percent_of_the_mean_size": 55.1, "mean_absolute_difference_in_changes_between_members_as_percent_of_their_mean_size": 61.6}}}, {"quantity": "the barrier, as the rise from the reactants to the highest of them, the top and the products, in eV", "methods_and_checks": ["Plane-wave PAW DFT. rev-vdW-DF2 made the structures and vibrations, from starts that learned potentials proposed, and r²SCAN+rVV10, optB88-vdW and RPBE are single points on those structures. optB88-vdW is close kin to rev-vdW-DF2, so their agreement shows little, and RPBE has no dispersion, so it binds large fragments too weakly. A star marks what is adsorbed. Each fragment is alone in its cell on a clean face, where a film that grows is crowded and rough. Energies are electronic, with no zero-point energy unless they say so. Against 15 barriers of small molecules on Ru, Rh, Ir and NiAl, derived from measurements (three are those of functionals that match molecular beams, one of them RPBE), the mean absolute error was 0.41 eV (46% of the mean size) in rev-vdW-DF2, 0.50 (55%) in r²SCAN+rVV10, 0.35 (39%) in optB88-vdW and 0.16 (18%) in RPBE. On average rev-vdW-DF2 put the 7 from the gas 0.56 eV (77%) too low, the 5 splittings on the surface 0.29 eV (31%) too low and the 3 recombinations 0.28 eV (22%) too high. In rev-vdW-DF2, 29 differences between them of over 0.2 eV (0.87 on average) were 58% off, and 86% had the right sign. So rev-vdW-DF2 missed our pass mark (0.2 eV and 25%, with differences under 50% off and 85% right in sign). RPBE met it. Trends between faces are barely tested. No measured case had a halogen, a precursor or a large ligand, or was on Mo or a silicide. In all 26 whole reactions that were checked against tabulated enthalpies (of metal halides, carbonyls and RuO₄), all four methods put the way from the gaseous precursor to the film too far uphill, by a mean 1.6 to 1.9 eV a molecule (47% to 57% of the mean size). Their spread doesn't show this error, and how it's shared among the steps is unknown."], "members": [{"member": "Al₃Sc(111)", "rev-vdW-DF2": 0.95, "r²SCAN+rVV10": 1.15, "optB88-vdW": 0.97, "RPBE": 1.31}, {"member": "CoAl(110)", "rev-vdW-DF2": 0.59, "r²SCAN+rVV10": 0.5, "optB88-vdW": 0.7, "RPBE": 0.89}, {"member": "IrAl(110)", "rev-vdW-DF2": 0.94, "r²SCAN+rVV10": 0.94, "optB88-vdW": 0.98}, {"member": "NiAl(100)", "rev-vdW-DF2": 0.67, "r²SCAN+rVV10": 0.86, "optB88-vdW": 0.58, "RPBE": 0.14}, {"member": "NiAl(110)", "note": "On a rigid slab the saddle has no imaginary mode, so its lowest one is left out of the rates.", "rev-vdW-DF2": 1.01, "r²SCAN+rVV10": 0.99, "optB88-vdW": 1.06, "RPBE": 1.28}, {"member": "Ni₂Al₃(10-11)", "rev-vdW-DF2": 0.74, "r²SCAN+rVV10": 0.83, "optB88-vdW": 0.79, "RPBE": 0.53}, {"member": "RhAl(110)", "r²SCAN+rVV10": 1.15, "optB88-vdW": 1.19, "RPBE": 1.28}, {"member": "RuAl(100)", "rev-vdW-DF2": 0.36, "r²SCAN+rVV10": 0.64, "optB88-vdW": 0.32, "RPBE": 0.31}, {"member": "RuAl(110)", "rev-vdW-DF2": 0.6, "r²SCAN+rVV10": 0.6, "optB88-vdW": 0.66, "RPBE": 0.94}, {"member": "η₂-CuAl(001)", "note": "On a rigid slab the saddle has no imaginary mode, so its lowest one is left out of the rates.", "r²SCAN+rVV10": 1.05, "optB88-vdW": 1.22, "RPBE": 1.21}, {"member": "θ-CuAl₂(001)", "rev-vdW-DF2": 0.67, "r²SCAN+rVV10": 0.89, "optB88-vdW": 0.73, "RPBE": 0.3}, {"member": "θ-CuAl₂(101)", "note": "On a rigid slab the saddle has no imaginary mode, so its lowest one is left out of the rates.", "rev-vdW-DF2": 0.99, "r²SCAN+rVV10": 1.23, "optB88-vdW": 1.03, "RPBE": 1.36}]}]}